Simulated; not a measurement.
{"material": "amorphous SiO₂/largely crystalline HfO₂ with an oxide layer of 75% V and 25% W", "family": "dipole layers between amorphous silica and largely crystalline hafnia", "design": {"dopant": "W", "codopant": "V", "share": 75}, "added_cations_1e14_per_cm2": {"V": 5.44, "W": 1.81}, "method": "Learned potentials made this structure. NEP89 quenched the two films, and PET-MAD relaxed them, and then, with every mass set to 25 u, melted the middle of the stack at 5000 K, held it at 3200 K for 4.5 ps, cooled it to 1400 K in 9 ps and then to 100 K, and relaxed it. r²SCAN at 500 eV (PAW, Γ point, dipole correction) then relaxed it for up to 12 steps, towards 0.12 eV/Å. Atoms tagged 0 stayed where the potentials put them, and those tagged 2 moved as one body. The undoped stacks' and crystalline oxides' values were calculated beforehand in the DFT code, with the same PAW files. A threshold shift is the vacuum step of a blank, which is the same stack with a layer of HfO₂, less this stack's.", "check_against_measurements": "This method missed its check: for six elements, differences between mean shifts were 0.32 V off, where 0.25 was allowed and predicting no change gives 0.44. That supports a large change's direction, and not its size. The other quantities are unchecked. No measured shift was compared for V. No measured shift was compared for W.", "limits": "There is no silicon channel, gate metal or fixed charge, and the layer was put at the interface by hand. The potentials have no explicit long-range electrostatics. PET-MAD's energies favour large dipoles more than r²SCAN's do, so it probably exaggerates differences between layers. The slab's free faces can set its gap. The melt's height is fixed by an assumed volume for each oxide, which the added thickness mostly repeats.", "note": "This is one small glass. Its step scatters from glass to glass by 0.6 to 1.2 V, depending on the layer, so only the mean of many is a prediction. A state's shares are as the DFT code divides it among the atoms, and another division would give other shares.", "zero_of_the_shifts": "The blank only adds HfO₂ to HfO₂, which should shift nothing, yet its vacuum step lies 0.26 ± 0.05 V from that of the stack with no layer, for an unknown cause. So the zero of these shifts is unsure by about that much, and those from the blank were mostly more negative than the measured ones. This layer's mean shift is negative from the blank and positive from the stack with no layer, so the calculation doesn't show which way it moves a threshold.", "threshold_shift_of_all_cells_V": {"mean": -0.19, "standard_error": 0.072, "cells": 119, "mean_from_the_stack_with_no_layer": 0.081}, "r2SCAN": {"vacuum_step_hafnia_less_silica_eV": -2.253, "slab_gap_eV": 2.681, "highest_filled_state_shares": {"O": 0.96, "Si": 0.04, "Hf": 0.0, "V": 0.0, "W": 0.0}, "lowest_empty_state_shares": {"O": 0.23, "Si": 0.0, "Hf": 0.01, "V": 0.74, "W": 0.01}, "threshold_shift_V": 0.396, "largest_force_left_eV_per_angstrom": 0.129, "dopants": {"V": {"effective_coordination_number": 3.73, "oxygen_bond_angstrom": 1.71, "share_of_its_oxygens_on_Si": 0.0, "share_of_its_oxygens_on_Hf": 0.62}, "W": {"effective_coordination_number": 5.26, "oxygen_bond_angstrom": 1.882, "share_of_its_oxygens_on_Si": 0.17, "share_of_its_oxygens_on_Hf": 0.58}}, "Si_O_Si_bridges": 47, "oxygens_on_one_Si": 2, "O_O_bonds": 0}, "structure_from_the_learned_potentials": {"cell_angstrom": [10.5, 10.5, 30.0], "elements": "O O Si O Si O O O O O Si Si O O O O O O O Si O O Si O O O O O Si O O O O Si O Si O Si O O Si O O O Si O O O Si O Si Si Si Si Si O O O O O O O O O Si Si Si Si O Si O Si Hf O O O Hf Hf O O O O O O Hf Hf O O O O O O O O O O O O O O O Hf Hf O O Hf Hf O O Hf Hf O O O Hf O O Hf Hf Hf O Hf O O O O O Hf O O Hf Hf O Hf O O O O Hf Hf O O Hf Hf O O O V O O O O O O O O O O O O V O V W O O O V O V O V W", "tags": "00010011011110000011101100110101000001010110010010111111110011111000000011221221212122212111122122222211211112222122112211212112221121111212111211111111111111111111111111111", "positions_angstrom": [[3.497, 2.172, 6.182], [4.709, 10.22, 8.509], [0.591, 2.062, 8.544], [7.466, 2.579, 9.225], [2.102, 1.363, 6.192], [1.678, 7.81, 5.084], [0.631, 2.1, 10.156], [3.283, 3.477, 11.034], [9.574, 1.588, 8.2], [8.572, 0.422, 10.38], [7.009, 4.05, 9.65], [9.531, 5.197, 11.275], [5.814, 4.005, 10.729], [1.025, 2.388, 5.527], [9.637, 4.157, 6.275], [4.038, 8.484, 5.736], [7.383, 0.137, 8.151], [5.687, 0.768, 6.342], [4.739, 8.19, 10.692], [4.405, 4.601, 11.205], [9.053, 6.394, 12.316], [10.448, 8.305, 8.817], [4.598, 0.998, 9.482], [8.216, 4.708, 10.465], [1.365, 6.654, 7.465], [8.922, 6.267, 7.896], [8.288, 7.649, 10.159], [2.332, 7.826, 9.734], [2.509, 8.99, 5.842], [6.364, 10.262, 18.969], [2.26, 10.498, 5.317], [3.245, 1.028, 10.376], [4.19, 7.248, 8.113], [8.236, 1.189, 9.019], [9.948, 6.637, 5.55], [6.011, 10.142, 7.484], [7.526, 5.428, 5.855], [3.854, 7.286, 9.695], [5.747, 3.474, 6.257], [5.262, 9.739, 12.704], [4.978, 2.168, 6.797], [10.359, 5.995, 10.113], [10.25, 3.873, 11.898], [4.911, 2.234, 8.44], [9.001, 5.64, 6.404], [6.656, 7.518, 12.312], [5.216, 6.1, 6.217], [1.629, 1.094, 7.741], [0.318, 2.343, 11.739], [0.963, 3.523, 7.904], [5.182, 8.203, 12.261], [9.478, 7.049, 9.21], [5.691, 0.705, 12.204], [3.167, 2.017, 11.694], [8.191, 7.705, 11.801], [3.963, 5.786, 10.231], [4.419, 5.02, 12.784], [1.75, 2.013, 12.463], [6.573, 4.87, 8.31], [2.074, 9.091, 7.395], [7.231, 0.922, 12.669], [5.776, 0.862, 10.584], [9.824, 1.247, 12.413], [4.46, 1.694, 12.657], [8.586, 0.294, 11.983], [6.244, 4.941, 6.703], [4.938, 7.596, 6.745], [1.471, 7.997, 8.39], [6.199, 8.6, 7.017], [1.042, 6.544, 5.866], [1.518, 5.007, 5.582], [0.704, 3.779, 6.302], [10.049, 4.394, 20.788], [4.637, 10.14, 21.284], [6.389, 6.618, 23.1], [9.889, 4.095, 22.911], [6.489, 9.362, 20.811], [8.139, 5.502, 23.393], [8.134, 9.382, 24.846], [8.075, 0.149, 21.18], [6.389, 4.093, 22.909], [8.135, 5.128, 21.297], [2.888, 6.617, 23.102], [9.189, 1.978, 17.387], [4.638, 5.503, 23.392], [1.137, 0.255, 23.378], [8.142, 6.943, 24.913], [1.748, 7.103, 14.83], [9.888, 1.374, 23.092], [8.378, 8.197, 20.859], [4.539, 5.236, 21.21], [1.838, 5.647, 12.615], [0.802, 3.316, 16.918], [4.636, 9.382, 24.85], [4.638, 6.942, 24.916], [9.925, 6.133, 19.612], [6.385, 9.346, 22.897], [4.636, 4.129, 24.862], [9.888, 6.62, 23.091], [4.636, 1.687, 24.907], [9.888, 9.348, 22.895], [6.389, 8.092, 24.483], [5.21, 9.581, 17.368], [6.421, 5.153, 19.343], [2.888, 9.343, 22.896], [7.921, 1.214, 18.855], [2.756, 4.186, 17.154], [1.227, 0.085, 21.276], [1.436, 6.02, 17.341], [1.137, 5.503, 23.391], [9.888, 8.09, 24.478], [1.139, 4.129, 24.863], [1.138, 1.686, 24.909], [6.296, 6.079, 15.292], [2.888, 8.092, 24.483], [2.887, 1.369, 23.091], [1.154, 0.752, 17.633], [4.723, 6.335, 19.134], [9.888, 2.836, 24.49], [6.388, 2.835, 24.489], [10.206, 5.34, 15.542], [1.395, 6.748, 19.405], [8.137, 4.128, 24.865], [7.93, 7.096, 17.87], [2.886, 4.093, 22.907], [0.945, 2.863, 20.651], [6.05, 7.538, 20.175], [4.636, 0.253, 23.377], [1.133, 6.941, 24.913], [6.388, 1.37, 23.094], [7.91, 6.566, 19.836], [2.8, 9.361, 20.797], [8.137, 1.686, 24.911], [2.912, 3.796, 20.716], [1.285, 5.382, 21.201], [2.919, 5.165, 19.098], [9.892, 3.721, 18.918], [1.136, 9.381, 24.849], [9.908, 9.659, 20.696], [8.138, 0.256, 23.377], [2.966, 4.832, 15.165], [7.171, 9.257, 16.565], [6.176, 3.8, 20.829], [2.888, 2.835, 24.487], [2.36, 2.808, 18.78], [3.26, 9.622, 16.381], [5.382, 0.47, 15.757], [2.215, 9.877, 17.648], [1.377, 8.483, 18.116], [6.357, 2.068, 17.653], [3.235, 7.536, 20.047], [7.945, 4.437, 16.782], [4.911, 7.728, 17.717], [7.591, 2.598, 20.152], [3.759, 2.476, 16.624], [9.96, 1.042, 19.605], [5.929, 3.408, 15.25], [4.782, 4.987, 17.321], [0.866, 8.24, 20.644], [4.544, 2.705, 20.66], [0.543, 6.682, 15.966], [3.438, 10.107, 18.873], [8.525, 8.53, 17.239], [3.065, 5.969, 13.734], [9.868, 8.031, 16.187], [9.205, 2.949, 14.916], [8.706, 9.186, 12.313], [9.43, 3.508, 16.353], [4.067, 7.522, 13.246], [6.268, 4.831, 16.251], [9.021, 9.521, 18.568], [5.365, 2.059, 16.273], [0.543, 2.288, 18.682]]}, "structure_after_r2SCAN": {"cell_angstrom": [10.5, 10.5, 30.0], "elements": "O O Si O Si O O O O O Si Si O O O O O O O Si O O Si O O O O O Si O O O O Si O Si O Si O O Si O O O Si O O O Si O Si Si Si Si Si O O O O O O O O O Si Si Si Si O Si O Si Hf O O O Hf Hf O O O O O O Hf Hf O O O O O O O O O O O O O O O Hf Hf O O Hf Hf O O Hf Hf O O O Hf O O Hf Hf Hf O Hf O O O O O Hf O O Hf Hf O Hf O O O O Hf Hf O O Hf Hf O O O V O O O O O O O O O O O O V O V W O O O V O V O V W", "tags": "00010011011110000011101100110101000001010110010010111111110011111000000011221221212122212111122122222211211112222122112211212112221121111212111211111111111111111111111111111", "positions_angstrom": [[3.497, 2.172, 6.182], [4.709, 10.22, 8.509], [0.591, 2.062, 8.544], [7.487, 2.586, 9.224], [2.102, 1.363, 6.192], [1.678, 7.81, 5.084], [0.653, 2.119, 10.156], [3.279, 3.586, 11.09], [9.574, 1.588, 8.2], [8.601, 0.432, 10.377], [7.03, 4.055, 9.639], [9.547, 5.214, 11.267], [5.814, 3.975, 10.691], [1.025, 2.388, 5.527], [9.637, 4.157, 6.275], [4.038, 8.484, 5.736], [7.383, 0.137, 8.151], [5.687, 0.768, 6.342], [4.815, 8.334, 10.584], [4.466, 4.649, 11.209], [9.1, 6.428, 12.303], [10.448, 8.305, 8.817], [4.618, 1.005, 9.476], [8.214, 4.724, 10.487], [1.365, 6.654, 7.465], [8.922, 6.267, 7.896], [8.323, 7.672, 10.148], [2.347, 7.848, 9.736], [2.509, 8.99, 5.842], [7.321, 10.885, 19.158], [2.26, 10.498, 5.317], [3.282, 1.107, 10.385], [4.19, 7.248, 8.113], [8.236, 1.189, 9.019], [9.948, 6.637, 5.55], [6.011, 10.142, 7.484], [7.526, 5.428, 5.855], [3.886, 7.361, 9.689], [5.747, 3.474, 6.257], [5.331, 9.827, 12.68], [4.978, 2.168, 6.797], [10.371, 5.99, 10.093], [10.296, 3.912, 11.892], [4.911, 2.234, 8.44], [9.001, 5.64, 6.404], [6.722, 7.597, 12.25], [5.216, 6.1, 6.217], [1.629, 1.094, 7.741], [0.364, 2.381, 11.737], [0.963, 3.523, 7.904], [5.288, 8.324, 12.136], [9.49, 7.048, 9.195], [5.752, 0.793, 12.177], [3.208, 2.096, 11.694], [8.269, 7.752, 11.783], [4.045, 5.906, 10.332], [4.614, 5.046, 12.792], [1.794, 2.054, 12.464], [6.573, 4.87, 8.31], [2.074, 9.091, 7.395], [7.292, 0.996, 12.644], [5.816, 0.88, 10.558], [9.868, 1.29, 12.416], [4.53, 1.789, 12.627], [8.639, 0.333, 11.976], [6.244, 4.941, 6.703], [4.938, 7.596, 6.745], [1.471, 7.997, 8.39], [6.199, 8.6, 7.017], [1.042, 6.544, 5.866], [1.518, 5.007, 5.582], [0.704, 3.779, 6.302], [11.021, 5.067, 20.975], [5.611, 10.81, 21.478], [7.373, 7.278, 23.292], [10.873, 4.755, 23.102], [7.448, 10.014, 21.001], [9.123, 6.162, 23.584], [9.119, 10.042, 25.038], [9.022, 0.818, 21.366], [7.373, 4.753, 23.1], [9.102, 5.795, 21.486], [3.872, 7.277, 23.294], [10.191, 2.569, 17.655], [5.622, 6.163, 23.584], [2.121, 0.915, 23.57], [9.126, 7.603, 25.104], [2.451, 7.486, 14.962], [10.872, 2.034, 23.284], [9.348, 8.871, 21.052], [5.526, 5.906, 21.409], [1.964, 5.59, 13.084], [1.774, 3.9, 17.151], [5.62, 10.043, 25.042], [5.623, 7.602, 25.107], [10.902, 6.801, 19.818], [7.37, 10.006, 23.089], [5.621, 4.789, 25.053], [10.873, 7.28, 23.282], [5.62, 2.347, 25.099], [10.873, 10.009, 23.087], [7.373, 8.752, 24.675], [6.205, 10.263, 17.509], [7.396, 5.825, 19.506], [3.872, 10.003, 23.088], [8.88, 1.839, 19.08], [3.721, 4.751, 17.401], [2.22, 0.742, 21.478], [2.378, 6.595, 17.567], [2.121, 6.163, 23.583], [10.873, 8.75, 24.669], [2.123, 4.789, 25.055], [2.122, 2.346, 25.101], [7.395, 6.725, 15.529], [3.872, 8.752, 24.675], [3.872, 2.03, 23.283], [2.106, 1.364, 17.909], [5.7, 7.011, 19.304], [10.872, 3.496, 24.682], [7.372, 3.496, 24.681], [10.987, 5.92, 15.938], [2.38, 7.392, 19.575], [9.121, 4.789, 25.057], [8.909, 7.793, 18.073], [3.871, 4.753, 23.099], [1.91, 3.533, 20.869], [7.021, 8.187, 20.382], [5.621, 0.914, 23.568], [2.118, 7.602, 25.104], [7.372, 2.03, 23.286], [8.888, 7.242, 20.024], [3.783, 10.026, 20.978], [9.122, 2.347, 25.103], [3.903, 4.464, 20.928], [2.266, 6.053, 21.398], [3.913, 5.802, 19.309], [10.883, 4.385, 19.112], [2.121, 10.042, 25.041], [10.876, 10.334, 20.895], [9.122, 0.916, 23.569], [3.691, 5.206, 15.402], [8.152, 9.944, 16.724], [7.169, 4.492, 21.012], [3.872, 3.496, 24.678], [3.343, 3.407, 19.017], [4.266, 10.343, 16.531], [6.372, 1.142, 15.847], [3.205, 10.513, 17.802], [2.438, 9.057, 18.183], [7.364, 2.641, 17.799], [4.204, 8.189, 20.241], [8.85, 4.961, 17.049], [5.914, 8.423, 17.908], [8.56, 3.272, 20.33], [4.763, 3.055, 16.893], [10.908, 1.721, 19.882], [6.853, 4.08, 15.41], [5.716, 5.664, 17.474], [1.834, 8.953, 20.712], [5.538, 3.393, 20.836], [1.397, 7.251, 16.244], [4.404, 10.716, 19.052], [9.497, 9.224, 17.426], [3.414, 6.061, 13.826], [10.834, 8.703, 16.402], [10.15, 3.508, 15.186], [8.781, 9.228, 12.311], [10.374, 4.101, 16.611], [4.187, 7.595, 13.072], [7.233, 5.464, 16.458], [9.986, 10.204, 18.769], [6.354, 2.701, 16.43], [1.515, 2.918, 18.924]]}, "run_times": ["melt and quench of 2 cells with the learned potential PET-MAD, 64 runs (173 atoms): 3,516 to 6,441 s each on 4 vCPUs (AMD EPYC).", "r²SCAN relaxation, 128 runs (173 atoms): 107 to 1,546 s each on 16 vCPUs (AMD EPYC, Intel Xeon).", "HSE06 single point, 4 runs (173 atoms): 647 to 3,188 s each on 16 vCPUs (AMD EPYC, Intel Xeon)."]}